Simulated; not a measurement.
{"formula": "K3CaNp2O9", "space_group": "P3m1", "property": "Mössbauer parameters", "of": {"nucleus": "237Np"}, "method": {"name": "r²SCAN", "program": "dft", "known_error": "In our tests its isomer shifts missed 6 measured ones by 6 mm/s on average, of a range of 92."}, "notes": ["The parameters are for atoms at rest. They are calculated with harder PAW data than usual. Velocities are for the γ ray of 59.54 keV. They are calculated without the U, on the structure and in the magnetic order that r²SCAN+U gave. The coupling is eQVzz, for the ground level's tabulated quadrupole moment Q of +3886 mb (Stone, IAEA, INDC(NDS)-0833, 2021). A site's number counts its element's sites in the structure's order.", "The isomer shift is against NpAl₂, from the density at the nucleus by a straight line that is fitted to the measured shifts of 6 sites. So few sites, of which only one is in a metal, make the known error itself unsure. The one of Np(VI) was missed by 16 mm/s when it was left out of the fit. We haven't compared this nucleus's calculated couplings with measured ones.", "Spin–orbit coupling is left out, which can move the gradients at and beside Np. In our tests it moved some heavy elements' by next to nothing, and Bi's in Bi₂Se₃ by over half.", "The gradients are those of the magnetic state, whose order, uneven filling of the orbitals or slight distortion can give a site a gradient or an asymmetry that the structure's symmetry forbids.", "The remaining notes are on the crystal's structure and ground state.", "The ground state's moments on neptunium are the spins alone, without the orbital moments that spin–orbit coupling brings. The real moments on neptunium, and their order, may be quite different, or they may vanish.", "With spin–orbit coupling a gap in r²SCAN+U is usually too narrow, so it needn't be nearer the real one than the gap without.", "r²SCAN+U can choose the wrong magnetic order, or give one to a crystal that really has none.", "With a U, an order of the f orbitals can distort a crystal far more than it really does."], "caution": "The crystal's structure or ground state is in some doubt; see the notes after the results.", "values": {"sites": {"Np1": {"isomer_shift_mm_per_s": -81, "quadrupole_coupling_mm_per_s": null}, "Np2": {"isomer_shift_mm_per_s": -59, "quadrupole_coupling_mm_per_s": null}}, "mean_isomer_shift_mm_per_s": -70}, "structure": {"cell": {"a": 6.037, "c": 7.416}, "sites": [["K", "1a", 0, 0, 0], ["K", "1b", "1/3", "2/3", 0.3362], ["K", "1c", "2/3", "1/3", 0.6483], ["Ca", "1a", 0, 0, 0.4923], ["Np", "1b", "1/3", "2/3", 0.8301], ["Np", "1c", "2/3", "1/3", 0.1616], ["O", "3d", 0.1798, 0.8202, 0.6796], ["O", "3d", 0.4961, 0.5039, 0.9909], ["O", "3d", 0.822, 0.178, 0.3114]], "relaxed_in": "r²SCAN+U (U = 1 eV on Np)", "starting_structure": "a calculated one from the Alexandria database"}, "ground_state": {"method": "r²SCAN+U", "program": "dft", "energy_above_hull_meV_per_atom": 59, "magnetic_order": "ferromagnetic", "kind_of_order_is_decided_in_this_method": false}, "notes_on_the_results": {"notes": ["At Np1 the calculation gives a quadrupole coupling eQVzz of +16.48 mm/s, from Vzz = +8.42 along c and η = 0, with Vzz in 10²¹ V/m².", "At Np2 the calculation gives a quadrupole coupling eQVzz of +27.28 mm/s, from Vzz = +13.9 along c and η = 0, with Vzz in 10²¹ V/m².", "No quadrupole coupling is given as a value, since the f shell may be partly filled, and this calculation can't be relied on for which of its orbitals are filled.", "No hyperfine field is given, since at Np it usually comes mostly from the 5f electrons' orbital moment, which needs spin–orbit coupling.", "The remaining notes are on the crystal's structure and ground state.", "The crystal's relaxation began in space group P-3m1 with 15 atoms in the primitive cell, and didn't keep that symmetry.", "The magnetic order is undecided, since the lowest states are too close to rank with confidence.", "The electrons with a U may settle in several states, and this is the lowest that a search found in this cell."]}, "run_times": {"this_property": ["r²SCAN single point, 2 runs (15 atoms, spin-polarised): 38 s (36 k-points) and 90 s (144 k-points) on 4 vCPUs (Intel Xeon).", "r²SCAN single point with electric field gradients (15 atoms, 144 k-points, spin-polarised, 800 eV cutoff): 3.8 min on 4 vCPUs (Intel Xeon).", "Together these used 24 vCPU-minutes."]}}